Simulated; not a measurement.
{"formula": "Rh2MnGa", "space_group": "P4/mmm", "property": "Bader charges", "method": {"name": "r²SCAN, with Bader's analysis of the density", "program": "our DFT code", "known_error": "In our tests on over 100 crystals, our DFT code's and VASP's mean charges of an element differed by 0.01 e in the median, and by about 0.3 e at most, in perchlorates, where our DFT code's match a calculation with all the electrons."}, "notes": ["A Bader charge is not an oxidation state: in a salt it's usually smaller, and in an alloy it also counts how the atoms share the space.", "Our own script averages the atoms' charges, and gives any maximum of the density on a bond between two like atoms of a non-metal or metalloid to those atoms.", "Electrons between the atoms, as in an electride, count as an atom's unless the density has a maximum there.", "The remaining notes are on the crystal's structure and ground state.", "r²SCAN can give a metal moments that are too large, or that the real one lacks, and can choose the wrong order."], "caution": "The crystal's structure or ground state is in some doubt; see the notes after the results.", "values": {"mean_charges_e": {"Rh": -0.72, "Mn": 0.87, "Ga": 0.57}, "mean_basin_volumes_Å3": {"Rh": 16.8, "Mn": 10.0, "Ga": 11.3}}, "structure": {"cell": {"a": 4.24, "c": 3.051}, "sites": [["Rh", "2e", 0, 0.5, 0.5], ["Mn", "1a", 0, 0, 0], ["Ga", "1c", 0.5, 0.5, 0]], "relaxed_in": "r²SCAN", "starting_structure": "a calculated one from the Open Quantum Materials Database"}, "ground_state": {"method": "r²SCAN", "program": "our DFT code", "energy_above_hull_meV_per_atom": 24, "magnetic_order": "antiferromagnetic", "kind_of_order_is_decided_in_this_method": false}, "notes_on_the_results": {"notes": ["The remaining notes are on the crystal's structure and ground state.", "The crystal lies 24 meV per atom above another structure of this formula, one from the Materials Project in space group Fm-3m.", "The magnetic order is undecided, since the lowest states are too close to rank with confidence.", "In its magnetic order, a distortion strains the crystal by up to 0.3% and shifts atoms by up to 0.02 Å, which is averaged out in the structure that is given."]}, "run_times": {"this_property": ["Our DFT code, r²SCAN single point with Bader charges (16 atoms, 960 k-points, spin-polarised): 3.1 min on 16 vCPUs (Intel Xeon)."]}}